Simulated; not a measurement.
{"formula": "Mg3Au2Sn", "space_group": "P4/mmm", "property": "relaxed structure and formation energy", "method": {"name": "r²SCAN", "program": "dft", "known_error": "On alloys and other crystals with few anions or none in our tests, it missed measured formation enthalpies by 0.05 eV per atom and volumes by 1.5% on average. Its competing phases and elements may have used any of our builds. Put on one zero, their energies agreed within 0.13 meV per atom in nine of ten, but about one magnetic run in fifty ended in another state."}, "notes": ["A learned potential took the relaxation's first steps, and DFT finished it. No distortion of lower symmetry was looked for, except any that an order of spins or orbitals brings, so the crystal may be unstable against one.", "The values with spin–orbit coupling rest on a further run, with no atom moved. All the others leave it out.", "The hull is built from a list of measured and predicted phases of these elements, in the same method. Most of those were relaxed by a learned potential and then loosely by DFT, which in a few left the potential's cell as it was.", "In our tests the cohesive energies of 22 transition metals missed by 0.4 eV per atom on average, and a compound carries its elements' errors in proportion.", "The states at the Fermi level are averaged over about 0.1 eV.", "A label such as Mg1 counts that element's sites, in the structure's order.", "The formation energy is relative to hcp Mg, fcc Au and grey Sn.", "Our list of phases has no other structure of this formula, so none was compared.", "r²SCAN puts grey tin, the reference for Sn, about 0.1 eV per atom too far below white tin, the metal (against the real difference in Mehl et al., arXiv:2010.07168). So a metal's formation energy can be about 0.1 eV too high for each Sn atom, as our fit to measured intermetallics also finds, with a wide scatter. That changes its energy above the hull only where elemental Sn is a competing phase."], "structure": {"cell": {"a": 3.258, "c": 11.04}, "sites": [["Mg", "1a", 0, 0, 0], ["Mg", "2g", 0, 0, 0.2961], ["Au", "2h", 0.5, 0.5, 0.1483], ["Sn", "1d", 0.5, 0.5, 0.5]], "relaxed_in": "r²SCAN", "before_relaxation": {"source": "a calculated one, made by putting other elements into a structure from the Materials Project or the Crystallography Open Database and relaxing it with the learned potential PET-OMat", "space_group": "P4/mmm", "cell": {"a": 3.305, "c": 11.02}, "sites": [["Mg", "1a", 0, 0, 0], ["Mg", "2g", 0, 0, 0.2964], ["Au", "2h", 0.5, 0.5, 0.1502], ["Sn", "1d", 0.5, 0.5, 0.5]]}}, "values": {"formation_energy_eV_per_atom": -0.438, "energy_above_hull_meV_per_atom": 56, "cohesive_energy_eV_per_atom": 2.98, "band_gap_eV": 0.0, "states_at_fermi_level_per_eV_per_atom": 0.3, "unenhanced_sommerfeld_coefficient_mJ_per_K2_per_mol_of_atoms": 0.7, "density_g_per_cm3": 8.3, "volume_Å3_per_atom": 19.53, "magnetic_order": "none", "formation_energy_with_spin_orbit_eV_per_atom": -0.444, "band_gap_with_spin_orbit_eV": 0.0, "states_at_fermi_level_with_spin_orbit_per_eV_per_atom": 0.32, "dimensions_of_bonding": 3, "is_polar": false, "nearest_neighbours_Å": {"Mg–Au": 2.82, "Mg–Sn": 3.22}, "neighbours": {"Mg1": "8 Au at 2.83 Å and 6 Mg (4 at 3.26 and 2 at 3.27 Å)", "Mg2": "4 Au at 2.82 Å, 4 Sn at 3.22 Å and 5 Mg (4 at 3.26 and 1 at 3.27 Å)", "Au": "8 Mg (4 at 2.82 and 4 at 2.83 Å) and 5 Au (4 at 3.26 and 1 at 3.28 Å)", "Sn": "8 Mg at 3.22 Å and 4 Sn at 3.26 Å [cuboctahedron]"}, "shortest_distances_of_other_pairs_Å": {"Au–Sn": 3.88}, "lowest_mixture_of_other_formulas": [{"formula": "Mg5Au3", "space_group": "I4/mcm", "share_of_atoms": 0.5, "formation_energy_eV_per_atom": -0.542, "structure_is_from": "Alexandria"}, {"formula": "MgAuSn", "space_group": "F-43m", "share_of_atoms": 0.438, "formation_energy_eV_per_atom": -0.473, "structure_is_from": "the Materials Project"}, {"formula": "Mg2Sn", "space_group": "Fm-3m", "share_of_atoms": 0.062, "formation_energy_eV_per_atom": -0.26, "structure_is_from": "the Materials Project"}], "energy_above_that_mixture_meV_per_atom": 56}, "notes_on_the_results": {"notes": ["The relaxed crystal is itself among the listed phases, one from Alexandria.", "No lower state came from starting with parallel or opposed spins."]}, "run_times": {"relaxation_and_ground_state": ["r²SCAN single point, 10 runs: from 7 s (6 atoms, 100 k-points, spin-polarised) to 21 s (12 atoms, 128 k-points, spin-polarised, light settings) on 4 vCPUs (AMD EPYC), summing to 2.2 min.", "r²SCAN relaxation (6 atoms, 324 k-points, 5 steps): 12 s on 4 vCPUs (AMD EPYC).", "r²SCAN relaxation (6 atoms, 726 k-points, 4 steps): 8 s on 16 vCPUs (AMD EPYC).", "r²SCAN single point with band energies (6 atoms, 392 k-points, bands at 198 k-points): 20 s on 4 vCPUs (AMD EPYC).", "r²SCAN single point with density of states (6 atoms, 243 k-points, 1,944-point k-mesh for the density of states): 11 s on 4 vCPUs (AMD EPYC).", "r²SCAN+SOC single point with density of states (6 atoms, 243 k-points, 1,944-point k-mesh for the density of states): 16 s on 16 vCPUs (AMD EPYC).", "Together these used 18 vCPU-minutes."]}}